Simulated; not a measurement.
{"formula": "Ca3B2N4", "space_group": "Pnnm", "property": "point defect", "of": {"defect": "La on Ca's site", "site": ["Ca", "2a", 0, 0, 0]}, "method": {"name": "r²SCAN supercell at one k-point, searched from several starting structures in PBEsol, corrected for its size, and set against HSE06's band edges", "program": "VASP 6.6.1, with our DFT code for the band edges and the permittivity, and pydefect 0.10.1 for the correction"}, "notes": ["Only the nearest neighbours are listed, so longer bonds may be left out.", "The remaining notes are on the crystal's structure and ground state.", "The gap in r²SCAN is typically 20 to 30% too narrow, by our tests."], "caution": "Some of these results are doubtful; see the notes after them.", "structure": {"cell": {"a": 7.354, "b": 10.429, "c": 10.191}, "sites": [["Ca", "2a", 0, 0, 0], ["Ca", "2b", 0, 0, 0.5], ["Ca", "2c", 0, 0.5, 0], ["Ca", "4g", 0.2471, 0.2416, 0], ["Ca", "8h", 0.0096, 0.7394, 0.2536], ["B", "4g", 0.259, 0.7399, 0], ["B", "8h", 0.238, 0.0043, 0.2553], ["N", "4g", 0.0773, 0.7457, 0], ["N", "4g", 0.4392, 0.728, 0], ["N", "8h", 0.2067, 0.1031, 0.1762], ["N", "8h", 0.2337, 0.4082, 0.1602]], "relaxed_in": "r²SCAN", "starting_structure": "a calculated one from the Alexandria database"}, "values": {"stable_charges": null, "transition_levels": null, "formation_energy_with_fermi_level_at_valence_band_top_eV": null, "formation_energy_with_fermi_level_in_mid_gap_eV": null}, "ground_state": {"method": "r²SCAN", "program": "our DFT code", "energy_above_hull_meV_per_atom": 0, "magnetic_order": "none"}, "notes_on_the_results": {"notes": ["Charges from +1 to −1 were calculated, in a supercell of 108 atoms whose images lie 12.6 Å apart. There, at one mean-value k-point, away from Γ, VASP relaxed 14 defect structures with PBEsol, and then, with r²SCAN, the best at each charge that the defect held. A relaxation stops, often at its first step in the second functional, once it is predicted to gain under 4 meV more in the first or 8 meV in the second, and that gain is counted. One that runs out of steps may have up to 50 meV left. The size correction (after Kumagai and Oba) uses a static permittivity of 13.5 to 14.4 by axis. Of three sites it is on the one that is lowest at a charge of +1, by 0.20 and 0.89 eV in PBEsol. Its other charges were started only there, and on another site its levels may differ. Of the five sites that Ca has, only three were calculated.", "The band edges are HSE06's, by our DFT code, 3.6 eV apart. Aligned by the mean electrostatic potential, HSE06's valence-band top lies 0.49 eV below r²SCAN's, and its conduction-band bottom 0.17 eV above r²SCAN's, whose gap is 2.90 eV with the supercell's settings. Unless it is said below, a deep level stays put while those edges move, so its depth changes by that edge's shift.", "The defect's levels aren't settled, since at a charge of 0 a run didn't finish or didn't settle.", "The study goes on without counting those runs of the defect, so none of the numbers below is settled. As the Fermi level rises through the gap, the defect's charge goes from +1 to 0. (+1/0) lies 3.09 eV above the valence-band top and 0.48 eV below the conduction-band bottom: its electron traps itself on a single La (one with 6 N neighbours). That comes from the closed shell's own orbital, counted from the band edge, which avoids the self-interaction that spreads such a carrier. This level moves with that edge, so HSE06's shift is no part of its depth. In our tests an electron that spreads this far over its neighbours came out up to 1 eV deeper than in HSE06, where that charge often wasn't stable.", "At a charge of +1, it has 6 N at 2.58 to 2.65 Å, 4 B at 3.15 Å and 2 Ca at 3.18 Å, where Ca had 6 N at 2.59 to 2.71 Å, 2 Ca at 3.11 Å and 4 B at 3.14 Å. At a charge of 0 the defect has the trapped electron. 40% of its orbital is on one La, with 22% in all on two N and 11% on one B nearby. The La's 6 bonds to N, of 2.58 to 2.65 Å, lengthen by between 0.00 and 0.13 Å.", "Formation energy, not settled: −0.30 eV with the Fermi level in mid-gap (−2.08 eV at the valence-band top and 1.00 eV at the conduction-band bottom), under the conditions of growth that favour the defect most, with chemical potentials, counted from the elements at 0 K, of −0.52 eV for La and −0.05 eV for Ca, in equilibrium with solid La₃B₂N₄ from the Materials Project. Where the energy is below zero, the defect would form until it had moved the Fermi level.", "At a charge of 0 the defect can capture a hole from the valence-band top, which frees 3.09 eV. Its luminescence isn't settled, since its levels aren't, so these numbers are only for information. The atoms then move, by 2.4 amu^½ Å in mass-weighted distance, and give 1.18 eV to phonons, so the emission peaks at 1.90 eV. Of that relaxation, 0.29 eV is the correction for the cell's size, mostly for the ions' polarisation beyond it. The motion and its forces are only those within the cell. By the forces that set off that motion, the phonons' mean energy is 78 meV, and so the Huang–Rhys factor is 15. That makes the band 0.72 eV wide at half its height in the cold, and 0.75 eV at 300 K. The two states' parabolas cross 0.76 eV up, which is the classical barrier to capture without light. Any error in HSE06's gap passes into these energies.", "At a charge of 0 at least one starting structure didn't settle, or rearranged the whole cell, and is left out. Where La has a partly filled d or f shell, its levels are less sure, since r²SCAN misplaces such a shell. At a charge of −1 the extra electrons spread widely from each of the search's usual starting structures that settled in PBEsol, whose conduction band lies too low. So four distorted starting structures were relaxed again at a k-point where that band lies 0.62 eV higher. The lowest structure that kept those electrons localised was relaxed in r²SCAN at the usual k-point, and kept them there too.", "Another form of this crystal is 3 meV per atom lower, so this one may be unstable to a distortion that this supercell can't hold."], "on_the_method": {"known_error": "Twenty donors' levels were 0.15 eV from measured ones on average, but the seven deeper than 0.1 eV were 0.4 off and the worst 1.4; formation energies were 0.5 eV off for Schottky and Frenkel pairs, nearly all in halides, and a like calculation of neutral oxygen vacancies was 0.8 eV off."}}, "run_times": {"this_property": ["Our DFT code, r²SCAN single point (54 atoms, 3×3×3 k-mesh): 15 s on 16 vCPUs (AMD EPYC).", "Our DFT code, HSE06 single point (54 atoms, 3×3×3 k-mesh): 4.8 min on 32 vCPUs (AMD EPYC).", "Our DFT code, r²SCAN single point with band energies (54 atoms, 36 k-points, bands at 4 k-points): 28 s on 16 vCPUs (AMD EPYC).", "Our DFT code, r²SCAN DFPT Γ-point phonons, permittivity and Born charges with their ground state (54 atoms, 24 k-points, further k-points of its own for the field's response): 4.8 min on 16 vCPUs (AMD EPYC).", "pydefect, finite-size charge corrections, 21 runs: 2 to 5 s each on 4 vCPUs, summing to 54 s.", "Its runs, timed or not, include those on the perfect crystal, and any on an element, but not those behind its hull of competing phases."]}}